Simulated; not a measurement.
{"formula": "Sc2Pt2Ga3Si", "space_group": "Cm", "property": "optical response and colour of a metal", "method": {"name": "r²SCAN", "program": "dft", "known_error": "In our tests on 21 metals, its reflectance near 633 nm missed the measured one by 4 percentage points in the median, but by 19 to 28 in copper, TiN and AuAl₂, and in an earlier test by 38 in VN."}, "notes": ["The spectrum is that of independent particles, without local fields or spin–orbit coupling. The free electrons' damping isn't calculated, but taken as 0.1 eV. The transitions between bands are smeared by 0.1 eV, and their lifetimes, which would smooth peaks and dips, are left out.", "A reflectance is a flat surface's at normal incidence, and the colour is that of its mirror reflection in daylight. They and ε are means over polarisations. The film is free-standing and has that mean ε, and the sunlight is AM1.5G. The sphere is far smaller than the wavelength, and a value for a range is a mean over photon energy.", "The lowest plasmon is taken as the first energy at which ε₁ rises through zero with an ε₂ under 2, or under 5 if that zero is sharp. The strongest peak of energy loss can lie far higher. Over 8 eV ε₁ often grazes zero, so the plasmon can be many eV wide, and another zero could have counted. Its energy hasn't been tested against measurement."], "values": {"unscreened_plasma_energy_of_free_electrons_eV": 3.65, "least_unscreened_plasma_energy_over_polarisations_eV": 2.71, "polarisation_of_plasmon_and_onset": "in the direction in which the crystal conducts best", "lowest_plasmon_eV": 16.61, "interband_onset_eV": null, "reflectance_percent": {"450 nm": 50, "550 nm": 52, "633 nm": 53, "650 nm": 53}, "permittivity_at_633_nm": {"ε1": 4.2, "ε2": 23}, "interband_ε2": {"0.5 eV": 30, "0.75 eV": 29, "1 eV": 22, "1.25 eV": 24, "1.5 eV": 25, "2 eV": 23, "3 eV": 15, "5 eV": 9.5}, "colour_CIELAB": {"L*": 78, "a*": 0, "b*": 3, "C*": 3}, "sunlight_absorbed_by_an_opaque_piece_percent": 46, "daylight_through_a_10_nm_film_percent": 21, "width_of_hyperbolic_range_eV": 0.0, "absorption_of_a_small_sphere_in_water_um2_per_um3": {"400 to 700 nm": 13, "700 to 1350 nm": 4.8}, "mean_interband_ε2_from_800_to_2500_nm": 26}, "structure": {"cell": {"a": 9.737, "b": 4.203, "c": 6.452, "beta": 90.67}, "sites": [["Sc", "2a", 0, 0, 0], ["Sc", "2a", 0.1664, 0, 0.5074], ["Pt", "2a", 0.2835, 0, 0.9856], ["Pt", "2a", 0.877, 0, 0.5093], ["Ga", "2a", 0.4512, 0, 0.2966], ["Ga", "2a", 0.467, 0, 0.702], ["Ga", "2a", 0.7089, 0, 0.2033], ["Si", "2a", 0.7186, 0, 0.8016]], "relaxed_in": "r²SCAN", "starting_structure": "a calculated one from the Open Quantum Materials Database"}, "ground_state": {"method": "r²SCAN", "program": "dft", "energy_above_hull_meV_per_atom": 11, "magnetic_order": "none"}, "notes_on_the_results": {"notes": ["The free electrons' plasma energy is 3.65 eV (4.3 along b, 3.7 perpendicular to the bc plane and 2.7 along c). The plasmon is given for light polarised in the direction in which the crystal conducts best. That polarisation's ε₁ first rises through zero at 1.33 eV, but with an ε₂ of 19 that is too damped to count as a plasmon. The lowest zero that is sharp, or has little loss, is the plasmon at 16.61 eV.", "For light polarised in the direction in which the crystal conducts best, the ε₂ of the transitions between bands is already over 1 at 0.3 eV, the lowest energy that is looked at, so no onset is given. A clear window, in which it stays under 1 just above the plasmon, is looked for only where the plasmon lies under 5 eV.", "At 633 nm, by axis, ε is 0.80 + 26i at 30° from a, 4.4 + 27i at 30° from c and 7.4 + 17i along b. Depending on the polarisation, the reflectance runs from 46 to 58%, a contrast of 12 points.", "The absorption of a small sphere of it in water has no strong, clear peak between 0.5 and 5 eV, but rises to 52 μm² per μm³ by 5 eV. The sphere's plasmon needs ε₁ near −3.5 and a small ε₂.", "From 2.11 eV to 6.02 eV, ε₁ is negative for one polarisation and positive for another, and that is the widest of several such stretches. But to count as hyperbolic it has to be larger in size than ε₂ in both, and no such range is 0.05 eV wide. Within that stretch it comes nearest at 3.76 eV, where ε is −3.2 + 13i nearly perpendicular to the ab plane and 3.9 + 14i along b."]}, "run_times": {"this_property": ["r²SCAN single point with independent-particle optics (8 atoms, 480 k-points, 240-point k-mesh for the optics, 111 bands, k·p interpolation between the k-points): 2.3 min on 4 vCPUs (AMD EPYC)."]}}